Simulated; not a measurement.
{"property": "binding of a point defect to a dislocation", "host": "Si", "host_structure": "diamond-cubic", "dislocation": "Frank partial of vacancy type", "burgers_vector": "1/3⟨111⟩, 3.14 Å long", "line": "⟨110⟩", "fault_plane": "{111}", "form": "5/7 ring, with every atom fourfold (rings as seen along the line), which in r²SCAN lies 0.07 eV/Å above the lowest form found", "defect": "interstitial He", "series": ["Interstitials at the Frank partial of vacancy type in Si, by defect", "Interstitial He at the dislocations of Si, by dislocation", "Interstitial He at the Frank partial of vacancy type in diamond-cubic elements, by host"], "definition": "The defect's energy in the perfect crystal less that at its best place found at the core, each over the same cell without it, so that a positive value means attraction. The defect is defined by the atoms added and removed, and may take any shape. The main value has the Fermi level at the middle of each method's own gap, and on each side the charge that HSE06 makes stable there, among those found. The cores' own bands keep their filling.", "cell": "A periodic cell of 616 atoms, 15.4 Å long along the line, has two straight dislocations of opposite sign, joined by a ribbon of intrinsic stacking fault. Each lies 16 Å from the nearest other, and the cell was strained to cancel its mean stress, except along the line. One dislocation takes the defect.", "method": "Plane-wave PAW DFT in our DFT code, at 0 K, with no vibrations or spin–orbit coupling. Every run has a cutoff of 330 eV (the middle of its fade, and below the program's default for many elements) and Gaussian smearing of 0.01 eV. r²SCAN relaxed the structures, at its own lattice. The values in HSE06 and a dielectric-dependent r²SCAN hybrid (8.5% exact exchange, which is 1/ε∞ in r²SCAN) are single points on those. Each supercell's energy follows our DFT code's search for lower electronic states, magnetic ones included. The reference is a perfect supercell of 576 atoms with the same length along the line. Forces are under 0.02 eV/Å, at the k-point (¼, ¼, ¼). Charged cells have Kumagai and Oba's correction, with r²SCAN's static permittivity (a mean of 11.7), and the two cells are aligned by the potential at the atoms farthest from the cores. A charge counts only where our own test finds its carriers bound to the defect, and not spread through the cell or along a core. A carrier that only a hybrid's own relaxation would trap is missed.", "search": "At the core the learned potential PET-MAD made 96 relaxations, from unlike hollows and other places and from random leaps. At each charge of the main search another learned potential relaxed 76 starts. DFT relaxed 6 structures: the lowest of those, and at other charges its own lowest. The perfect crystal was searched likewise, with 2 in DFT.", "known_errors": "This kind of calculation missed its small check against measurements. In Si, r²SCAN binds neutral O 44% and neutral B 90% more strongly than measured, and neutral Au 53% more weakly, though measurements average over sites. A weaker check of sites, mostly against images of nitride alloys, passed with 9 of 10: in eight cases in GaN, AlN and diamond (four from one experiment) r²SCAN puts the solute on the observed side of the core, as its size alone would, and in GaN it picks the dislocation that gathers more Al, but not the one that gathers more Mg. Binding energies in other hosts, and the charge levels, are unchecked. In 15 repeats, a cell with 1.8 times the atoms changed r²SCAN's binding by 0.025 eV (3%) on average, and by up to 0.08 eV (20%) for a charged dopant in GaAs. In 5, a longer line changed it by 0.016 eV (1%) on average. In 29 random cases, two searches from different seeds, one twice as wide and neither with exchanges of atoms, gave main values within 0.05 eV in 25. For a vacancy and an interstitial in SiC they differed by 0.6 and 0.7 eV (19 and 66%). In 6 cases the energy at some charge differed by over 0.1 eV, so the other charges and the levels are less sure. On 67 bindings in 14 semiconductors, r²SCAN in VASP differed by 0.024 eV (2%) on average, and at most by 0.18 eV (43%), for Cu in InP. That leaves out five in which VASP ended in another spin state, and those in which it gave no value. In 58 tests of r²SCAN, PBEsol and RPBE on small cells, these settings gave forces within 0.5% of those at 600 eV with the default cores.", "charge": {"at_the_core": 0, "in_the_perfect_crystal": 0}, "binding_energy_eV": {"r²SCAN": 0.42, "HSE06": 0.4, "dielectric-dependent r²SCAN hybrid": 0.42}, "agreement": "All find attraction. They span 0.02 eV, or 5% of their mean size.", "by_charge": {"+2": {"r²SCAN at the core": "leaves holes in a band", "r²SCAN in the perfect crystal": "not calculated"}, "0": {"r²SCAN at the core": "11 Si at 2.49–3.10 Å, 0.0 μB", "r²SCAN in the perfect crystal": "10 Si at 2.40–2.74 Å, 0.0 μB", "binding_eV": {"r²SCAN": 0.42, "HSE06": 0.4}}, "−2": {"r²SCAN at the core": "leaves electrons in a band", "r²SCAN in the perfect crystal": "not calculated"}}, "charge_levels": {"about": "Transitions between the charges that count, in eV above the perfect crystal's valence edge, so with no shallow, hydrogen-like ones. HSE06 has only the charges that r²SCAN makes stable, or nearly so, in or near its gap, at the core or in the crystal. The core's are given only within the window in which the clean core stays neutral, as judged by the clean array's bands and by opening a bond to trap two carriers.", "r²SCAN": {"crystal's_gap": 0.77, "in_the_perfect_crystal": "none found", "window": [0.15, 0.54], "at_the_core": "none found", "binding_eV_with_the_Fermi_level_at_the_window's_ends": [0.42, 0.42]}, "HSE06": {"crystal's_gap": 1.15, "in_the_perfect_crystal": "none found", "window": [0.17, 0.92], "at_the_core": "none found", "binding_eV_with_the_Fermi_level_at_the_window's_ends": [0.4, 0.4]}}, "by_place": {"about": "r²SCAN's binding at each unlike place that it relaxed, with the charge 0 there and in the perfect crystal.", "columns": ["x from the core's middle (Å)", "y", "the clean site's volume (% over the crystal's)", "nearest atoms", "binding (eV)"], "rows": [[3.8, 1.4, 6.5, "11 Si at 2.49–3.10 Å", 0.42], [0.5, -2.4, 2.2, "9 Si at 2.40–2.92 Å", 0.29], [-0.3, -2.0, 1.3, "9 Si at 2.42–2.89 Å", 0.25]]}, "structures_in_r²SCAN": {"about": "Of the main states. Atoms are given in Å from the guest, with z along the line, and at the core y normal to {111}. The crystal's nearest neighbours are 2.36 Å apart. An interstitial's clean site is the six nearest atoms of the clean cell. A Löwdin charge depends on its basis, and suits only a comparison of the two places.", "clean_core": {"period_ang": 3.85, "in_7.70_ang_of_line": {"rings_of_3_4_5_or_7_atoms": {"5": 4, "7": 6}, "atoms_without_their_four_usual_neighbours": {}}, "shortest_and_longest_bonds_ang": {"Si–Si": [2.26, 2.56]}, "least_and_greatest_bond_angle_deg": [85, 134]}, "at_the_core": {"ang_from_the_core's_middle": 4.0, "side": "away from the extra half-plane (stretched)", "clean_site's_Voronoi_volume_percent_over_the_crystal's": 6.5, "electron's_potential_energy_at_the_clean_site_over_the_far_atoms'_eV": -0.31, "nearest_atoms": "11 Si at 2.49–3.10 Å", "host_atoms_that_moved_over_0.3_bonds": 0, "Lowdin_charge_e": 0.05, "moment_added_to_the_cell_muB": 0.0, "atoms": ["He 0.00 0.00 0.00", "Si -1.06 -1.32 1.83", "Si -1.17 1.29 -1.84", "Si 2.30 1.19 0.10", "Si 2.35 -1.24 -0.02", "Si -1.05 -1.28 -2.11", "Si -1.16 1.26 2.08", "Si 1.13 2.02 -1.81", "Si 1.20 -2.07 1.88", "Si 1.12 2.00 2.05", "Si 1.20 -2.06 -1.97", "Si -2.05 -2.31 -0.21", "Si -2.15 2.32 0.17"]}, "in_the_perfect_crystal": {"nearest_atoms": "10 Si at 2.40–2.74 Å", "host_atoms_that_moved_over_0.3_bonds": 0, "Lowdin_charge_e": 0.06, "moment_added_to_the_cell_muB": 0.0, "relaxation_volume_from_the_cell's_pressure_ang3": 4.4, "atoms": ["He 0.00 0.00 0.00", "Si 2.27 0.80 0.00", "Si -1.13 0.80 -1.96", "Si -1.13 0.80 1.96", "Si 0.00 -2.41 0.00", "Si 1.12 1.58 -1.93", "Si 1.12 1.58 1.93", "Si 2.23 -1.58 0.00", "Si -1.12 -1.58 -1.93", "Si -1.12 -1.58 1.93", "Si -2.23 1.58 0.00"]}}, "run_times": ["r²SCAN relaxation of the host alone in the dipole's cell, with a search for lower electronic states, in our DFT code (616 atoms): 462 s on 32 vCPUs (AMD EPYC).", "a search of a defect's sites and shapes, with the learned potential PET-MAD, 2 runs (576 to 616 atoms): 179 to 405 s each on 16 vCPUs (AMD EPYC).", "r²SCAN relaxation of the defect in the dipole's cell, with a search for lower electronic states, in our DFT code, 6 runs (617 atoms): 28 to 43 s each on one H100.", "relaxations with a learned potential, and not DFT, 6 runs (577 to 617 atoms): 9 to 30 s each on one shared H100.", "HSE06 single point of the defect in the dipole's cell, with a search for lower electronic states, in our DFT code (617 atoms): 52 s on one H100.", "HSE06 single point of the host alone in the dipole's cell, with a search for lower electronic states, in our DFT code (616 atoms): 51 s on one H200.", "r²SCAN relaxation of carriers that the clean core traps, in the dipole's cell, with a search for lower electronic states, in our DFT code, 2 runs (616 atoms): 401 to 707 s each on 32 vCPUs (AMD EPYC).", "dielectric-dependent r²SCAN hybrid single point of the defect in the dipole's cell, with a search for lower electronic states, in our DFT code (617 atoms): 68 s on one H100.", "dielectric-dependent r²SCAN hybrid single point of the host alone in the dipole's cell, with a search for lower electronic states, in our DFT code (616 atoms): 67 s on one H200.", "r²SCAN relaxation of the host alone in the perfect supercell, with a search for lower electronic states, in our DFT code (576 atoms): 321 s on 32 vCPUs (AMD EPYC).", "r²SCAN relaxation of the defect in the perfect supercell, with a search for lower electronic states, in our DFT code, 2 runs (577 atoms): 25 to 29 s each on one H100.", "HSE06 single point of the defect in the perfect supercell, with a search for lower electronic states, in our DFT code (577 atoms): 46 s on one H100.", "HSE06 single point of the host alone in the perfect supercell, with a search for lower electronic states, in our DFT code (576 atoms): 47 s on one H100.", "dielectric-dependent r²SCAN hybrid single point of the defect in the perfect supercell, with a search for lower electronic states, in our DFT code (577 atoms): 60 s on one H100.", "dielectric-dependent r²SCAN hybrid single point of the host alone in the perfect supercell, with a search for lower electronic states, in our DFT code (576 atoms): 56 s on one H200."]}